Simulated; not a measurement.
{"formula": "Co2FeGe", "space_group": "Fm-3m", "property": "relaxed structure and ground state", "method": {"name": "RPBE", "program": "dft", "in_general": "The crystal is relaxed with density functional theory in a plane-wave PAW code, using RPBE, a GGA functional, with spin. DFT starts from a learned potential's guess (PET-MAD or PET-OMat) where that lies near the starting structure, and from the starting structure too where the guess goes far. A few collinear magnetic orders are tried wherever a moment survives, and the relaxation keeps the starting symmetry unless such an order lowers it. All this is at 0 K, for perfectly ordered crystals, without zero-point energy, spin–orbit coupling, a Hubbard U or long-range dispersion forces."}, "structure": {"cell": {"a": 5.794}, "sites": [["Co", "8c", 0.25, 0.25, 0.25], ["Fe", "4a", 0, 0, 0], ["Ge", "4b", 0.5, 0.5, 0.5]], "relaxed_in": "RPBE", "starting_structure": "a calculated one from the Materials Project", "before_relaxation": {"space_group": "Fm-3m", "cell": {"a": 5.703}, "sites": [["Co", "8c", 0.25, 0.25, 0.25], ["Fe", "4a", 0, 0, 0], ["Ge", "4b", 0.5, 0.5, 0.5]]}}, "values": {"volume_Å3_per_atom": 12.15, "density_g_per_cm3": 8.41, "formation_energy_eV_per_atom": -0.151, "band_gap_eV": 0.0, "magnetic_order": "ferromagnetic", "net_spin_moment_μB_per_formula_unit": 5.79, "largest_atomic_spin_moment_μB": 2.95}, "notes_on_the_results": {"notes": ["Relaxed Co₂FeGe: space group Fm-3m, 4 atoms in the primitive cell, 12.15 Å³ per atom, 8.41 g/cm³", "Neighbours: Co has 4 Fe at 2.51 Å, 4 Ge at 2.51 Å and 6 Co at 2.90 Å. Fe has 8 Co at 2.51 Å and 6 Ge at 2.90 Å. Ge has 8 Co at 2.51 Å and 6 Fe at 2.90 Å.", "Formation energy: −0.151 eV per atom, from ferromagnetic hcp Co (space group P6_3/mmc), ferromagnetic bcc Fe (space group Im-3m) and Ge (space group Fd-3m).", "Magnetism: ferromagnetic, with a net moment of 5.79 μB per formula unit (μ₀M = 1.389 T). The moments within atomic spheres, whose radii are about 0.4 of each atom's shortest bond and so grow with it, are Co 1.45, Fe 2.95 μB.", "This is the lowest state found from nine collinear starts. On the structure relaxed from parallel spins, rougher runs with fewer k-points give the states these energies in meV per Co or Fe atom, by the share of pairs that are opposed: parallel, 0; 1/4 of Co–Fe at 2.51 Å and 1/3 of Co–Co at 2.90 Å (1.2 μB on Co), +92; 1/4 of Co–Fe at 2.51 Å and half of Co–Co at 2.90 Å (1.1 μB on Co), +107. With each relaxed and with the full k-points, the best other state of short period lies 98 meV per Co or Fe atom higher. An order that turns over less often, as with two layers up and two down, or unevenly, as with one spin in four, lies closer to parallel spins, at +79 meV per Co or Fe atom with the full k-points, but isn't counted as the best other state. The list leaves out further states, from +154 up.", "Band gap (RPBE): none, so it is a metal. The density of states at the Fermi level, averaged over about 0.1 eV, is 0.51 per eV per atom. Its spin polarisation is 28%, in favour of the minority spin. It isn't a half-metal: the minority spin has a gap of 0.19 eV, but the Fermi level lies 0.29 eV above it."]}, "run_times": {"this_calculation": ["RPBE single point, 10 runs: from 3 s (4 atoms, 6×6×6 k-mesh, spin-polarised) to 17 s (16 atoms, 216 k-points, spin-polarised, light settings) on 4 vCPUs (AMD EPYC), summing to 73 s.", "RPBE single point (16 atoms, 480 k-points, spin-polarised): 11 s on 16 vCPUs (AMD EPYC).", "RPBE relaxation, 2 runs (4 atoms, spin-polarised, 5 steps): 5 s (9×9×9 k-mesh) and 14 s (16×16×16 k-mesh) on 4 vCPUs (AMD EPYC).", "RPBE relaxation, 4 runs (spin-polarised): from 6 s (8 atoms, 392 k-points, 7 steps) to 12 s (16 atoms, 210 k-points, 7 steps) on 16 vCPUs, summing to 33 s.", "RPBE single point, 3 runs (spin-polarised, light settings): from 4 s (4 atoms, 9×9×9 k-mesh) to 39 s (8 atoms, 432 k-points) on 4 vCPUs (AMD EPYC), summing to 67 s.", "RPBE single point with band energies, 2 runs (4 atoms, 16×16×16 k-mesh, spin-polarised): 6 s (bands at 5 k-points) and 7 s (bands at 145 k-points) on 4 vCPUs (AMD EPYC).", "Together these used 23 vCPU-minutes."]}}